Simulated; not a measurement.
{"material": "amorphous SiO₂/largely crystalline HfO₂ with an oxide layer of 75% Th and 25% B", "family": "dipole layers between amorphous silica and largely crystalline hafnia", "design": {"dopant": "B", "codopant": "Th", "share": 75}, "added_cations_1e14_per_cm2": {"B": 1.81, "Th": 5.44}, "method": "Learned potentials made this structure. NEP89 quenched the two films, and PET-MAD relaxed them, and then, with every mass set to 25 u, melted the middle of the stack at 5000 K, held it at 3200 K for 4.5 ps, cooled it to 1400 K in 9 ps and then to 100 K, and relaxed it. r²SCAN at 500 eV (PAW, Γ point, dipole correction) then relaxed it for up to 12 steps, towards 0.12 eV/Å. Atoms tagged 0 stayed where the potentials put them, and those tagged 2 moved as one body. The undoped stacks' and crystalline oxides' values were calculated beforehand in the DFT code, with the same PAW files. A threshold shift is the vacuum step of a blank, which is the same stack with a layer of HfO₂, less this stack's.", "check_against_measurements": "This method missed its check: for six elements, differences between mean shifts were 0.32 V off, where 0.25 was allowed and predicting no change gives 0.44. That supports a large change's direction, and not its size. The other quantities are unchecked. No measured shift was compared for B. No measured shift was compared for Th.", "limits": "There is no silicon channel, gate metal or fixed charge, and the layer was put at the interface by hand. The potentials have no explicit long-range electrostatics. PET-MAD's energies favour large dipoles more than r²SCAN's do, so it probably exaggerates differences between layers. The slab's free faces can set its gap. The melt's height is fixed by an assumed volume for each oxide, which the added thickness mostly repeats.", "note": "This is one small glass. Its step scatters from glass to glass by 0.6 to 1.2 V, depending on the layer, so only the mean of many is a prediction. A state's shares are as the DFT code divides it among the atoms, and another division would give other shares.", "zero_of_the_shifts": "The blank only adds HfO₂ to HfO₂, which should shift nothing, yet its vacuum step lies 0.26 ± 0.05 V from that of the stack with no layer, for an unknown cause. So the zero of these shifts is unsure by about that much, and those from the blank were mostly more negative than the measured ones.", "threshold_shift_of_all_cells_V": {"mean": -0.376, "standard_error": 0.064, "cells": 128, "mean_from_the_stack_with_no_layer": -0.111}, "r2SCAN": {"vacuum_step_hafnia_less_silica_eV": -2.244, "slab_gap_eV": 3.528, "highest_filled_state_shares": {"Si": 0.04, "O": 0.96, "Hf": 0.0, "Th": 0.0, "B": 0.0}, "lowest_empty_state_shares": {"Si": 0.0, "O": 0.44, "Hf": 0.55, "Th": 0.01, "B": 0.0}, "threshold_shift_V": 0.704, "largest_force_left_eV_per_angstrom": 0.105, "dopants": {"B": {"effective_coordination_number": 2.91, "oxygen_bond_angstrom": 1.37, "share_of_its_oxygens_on_Si": 0.17, "share_of_its_oxygens_on_Hf": 0.5}, "Th": {"effective_coordination_number": 5.38, "oxygen_bond_angstrom": 2.328, "share_of_its_oxygens_on_Si": 0.34, "share_of_its_oxygens_on_Hf": 0.62}}, "Si_O_Si_bridges": 39, "oxygens_on_one_Si": 18, "O_O_bonds": 0}, "structure_from_the_learned_potentials": {"cell_angstrom": [10.5, 10.5, 30.0], "elements": "Si O Si O O O O Si Si Si O Si Si O O O O O Si O O O Si Si O O Si O O Si Si O Si O O O O O Si O O Si O O O O O Si Si O O O O Si Si O O O O O O Si Si O O O O Si O Si O O O Hf Hf O Hf Hf O Hf Hf O O O O O O O O O Hf Hf Hf O O O O O O O Hf Hf Hf Hf O O O O Hf O O O Hf O O Hf O O O O O Hf O O O O O Hf O O O O Hf O Hf Hf Hf Hf O O O O O Hf O O O O O O Th O O Th O O O B B O O Th Th Th O Th O", "tags": "11111001000011011001110101010110000100111000010100101100000111001011101122211121121121111122211112121112121211111212221211212212111211111211122111111111111111111111111", "positions_angstrom": [[6.258, 6.535, 9.743], [7.059, 2.944, 16.454], [3.337, 3.378, 10.24], [6.013, 4.321, 12.734], [6.902, 0.621, 9.361], [4.228, 0.771, 6.124], [3.615, 0.023, 8.478], [0.509, 6.706, 10.191], [8.544, 1.323, 6.24], [1.654, 8.799, 6.744], [7.317, 7.693, 6.221], [6.32, 3.353, 6.276], [6.905, 4.119, 11.418], [10.459, 2.814, 10.97], [10.498, 6.438, 8.665], [4.735, 7.017, 9.396], [6.951, 2.714, 10.615], [3.289, 8.769, 6.575], [4.272, 9.977, 7.094], [6.794, 7.51, 10.903], [2.657, 2.7, 11.546], [4.942, 7.269, 13.008], [1.027, 1.058, 5.955], [6.154, 2.087, 9.327], [3.034, 5.487, 8.141], [4.561, 2.427, 9.748], [7.544, 6.204, 6.864], [10.205, 7.916, 10.856], [8.376, 9.32, 8.104], [2.373, 5.263, 16.052], [5.763, 2.231, 15.554], [3.107, 3.1, 7.25], [0.102, 6.146, 7.085], [7.594, 2.522, 5.691], [7.888, 10.376, 5.824], [6.646, 1.57, 14.357], [9.104, 5.886, 6.557], [1.35, 9.315, 8.286], [1.28, 1.927, 11.24], [9.518, 0.092, 10.227], [10.408, 4.018, 13.378], [2.081, 4.222, 7.785], [1.308, 1.248, 7.561], [0.946, 4.78, 6.778], [2.177, 1.953, 5.177], [3.698, 4.907, 10.594], [8.712, 1.345, 7.884], [3.479, 0.226, 16.265], [7.343, 9.203, 6.824], [6.665, 4.953, 6.283], [2.008, 3.672, 15.937], [1.139, 9.95, 5.697], [4.914, 3.524, 15.203], [3.389, 6.145, 9.581], [8.544, 0.18, 9.008], [5.803, 9.532, 7.216], [6.145, 2.661, 7.754], [0.892, 7.412, 6.436], [7.179, 6.339, 8.442], [8.459, 4.497, 11.731], [1.957, 3.52, 9.282], [10.041, 4.148, 11.798], [2.012, 0.276, 8.672], [4.918, 3.121, 5.439], [0.302, 5.389, 11.1], [10.025, 1.533, 5.595], [1.586, 0.734, 10.153], [6.42, 7.79, 12.467], [6.256, 5.047, 10.287], [3.613, 2.255, 5.95], [2.132, 6.989, 10.149], [3.552, 9.356, 15.484], [2.11, 9.644, 22.974], [9.116, 7.973, 24.104], [0.377, 5.536, 22.496], [1.618, 7.225, 18.532], [9.118, 2.665, 21.922], [7.446, 10.31, 13.997], [9.126, 4.547, 23.002], [3.883, 4.662, 19.019], [5.468, 8.133, 20.348], [7.367, 6.728, 24.232], [2.314, 1.246, 15.702], [7.45, 1.142, 21.754], [5.614, 1.58, 23.678], [8.947, 9.593, 19.165], [7.28, 8.937, 20.855], [5.592, 9.944, 19.22], [0.378, 3.608, 21.476], [3.554, 9.087, 20.318], [3.857, 0.245, 23.511], [7.358, 0.244, 23.523], [5.614, 7.981, 24.098], [0.285, 6.172, 20.514], [3.847, 3.718, 21.229], [0.751, 9.598, 14.999], [2.111, 1.665, 19.937], [3.869, 9.167, 24.814], [7.389, 3.643, 21.49], [9.117, 1.577, 23.694], [8.777, 2.367, 17.794], [2.099, 2.504, 17.539], [4.092, 0.847, 19.57], [3.877, 5.539, 22.494], [2.962, 0.283, 17.858], [2.116, 1.581, 23.676], [0.428, 8.82, 20.657], [2.105, 7.074, 22.298], [7.329, 5.678, 18.451], [3.905, 1.163, 21.675], [7.564, 0.8, 17.884], [9.248, 2.824, 15.746], [2.096, 2.625, 21.867], [5.627, 4.553, 22.991], [9.09, 7.029, 18.512], [0.356, 0.243, 23.521], [5.607, 7.073, 22.292], [3.866, 6.726, 24.235], [4.907, 1.053, 16.271], [0.362, 9.163, 24.823], [9.05, 1.82, 19.826], [7.311, 0.351, 19.85], [7.356, 9.166, 24.823], [9.468, 8.085, 15.756], [2.126, 4.551, 22.993], [0.367, 6.722, 24.241], [8.962, 4.363, 18.245], [7.382, 5.537, 22.494], [3.124, 5.966, 14.79], [0.916, 1.084, 12.571], [7.574, 6.218, 20.532], [5.616, 9.646, 22.962], [0.025, 9.661, 11.688], [0.198, 1.653, 17.612], [0.316, 5.735, 18.414], [9.026, 7.83, 20.395], [5.656, 2.672, 21.895], [2.113, 7.976, 24.103], [6.169, 7.458, 18.655], [6.624, 9.193, 15.368], [0.314, 1.108, 21.71], [9.12, 7.07, 22.296], [9.11, 9.64, 22.977], [2.099, 7.704, 20.342], [5.795, 1.845, 20.016], [0.822, 5.838, 16.353], [7.182, 6.363, 16.53], [9.281, 10.269, 13.15], [6.489, 9.396, 12.589], [7.456, 6.961, 13.467], [9.568, 6.078, 14.426], [0.635, 7.111, 13.604], [3.494, 5.44, 17.244], [5.641, 5.526, 14.526], [1.621, 4.176, 18.68], [1.898, 9.198, 12.182], [9.146, 10.404, 15.703], [8.032, 3.424, 15.52], [10.008, 9.305, 15.454], [7.824, 4.444, 14.717], [3.88, 2.689, 18.43], [0.379, 0.282, 19.574], [2.663, 8.102, 13.8], [0.307, 1.399, 14.655], [5.796, 4.58, 18.903], [7.605, 8.726, 17.142], [3.823, 6.303, 20.442]]}, "structure_after_r2SCAN": {"cell_angstrom": [10.5, 10.5, 30.0], "elements": "Si O Si O O O O Si Si Si O Si Si O O O O O Si O O O Si Si O O Si O O Si Si O Si O O O O O Si O O Si O O O O O Si Si O O O O Si Si O O O O O O Si Si O O O O Si O Si O O O Hf Hf O Hf Hf O Hf Hf O O O O O O O O O Hf Hf Hf O O O O O O O Hf Hf Hf Hf O O O O Hf O O O Hf O O Hf O O O O O Hf O O O O O Hf O O O O Hf O Hf Hf Hf Hf O O O O O Hf O O O O O O Th O O Th O O O B B O O Th Th Th O Th O", "tags": "11111001000011011001110101010110000100111000010100101100000111001011101122211121121121111122211112121112121211111212221211212212111211111211122111111111111111111111111", "positions_angstrom": [[6.278, 6.445, 9.762], [7.199, 2.522, 16.535], [3.353, 3.365, 10.231], [6.088, 4.113, 12.706], [6.882, 0.572, 9.326], [4.228, 0.771, 6.124], [3.615, 0.023, 8.478], [0.549, 6.696, 10.171], [8.544, 1.323, 6.24], [1.654, 8.799, 6.744], [7.317, 7.693, 6.221], [6.32, 3.353, 6.276], [6.957, 4.028, 11.357], [10.481, 2.794, 10.936], [10.498, 6.438, 8.665], [4.772, 6.986, 9.433], [7.044, 2.642, 10.548], [3.289, 8.769, 6.575], [4.272, 9.977, 7.094], [6.858, 7.293, 10.999], [2.678, 2.677, 11.539], [5.038, 7.006, 13.117], [1.027, 1.058, 5.955], [6.166, 2.05, 9.303], [3.034, 5.487, 8.141], [4.59, 2.422, 9.76], [7.544, 6.204, 6.864], [10.275, 7.906, 10.863], [8.376, 9.32, 8.104], [2.458, 4.823, 16.102], [5.876, 1.853, 15.645], [3.107, 3.1, 7.25], [0.102, 6.146, 7.085], [7.594, 2.522, 5.691], [7.888, 10.376, 5.824], [6.748, 1.222, 14.429], [9.104, 5.886, 6.557], [1.35, 9.315, 8.286], [1.294, 1.918, 11.248], [9.503, 0.086, 10.244], [10.422, 4.026, 13.312], [2.081, 4.222, 7.785], [1.308, 1.248, 7.561], [0.946, 4.78, 6.778], [2.177, 1.953, 5.177], [3.68, 4.9, 10.604], [8.712, 1.345, 7.884], [3.639, -0.206, 16.342], [7.343, 9.203, 6.824], [6.665, 4.953, 6.283], [2.078, 3.23, 15.984], [1.139, 9.95, 5.697], [5.034, 3.149, 15.294], [3.41, 6.136, 9.577], [8.544, 0.18, 9.008], [5.803, 9.532, 7.216], [6.145, 2.661, 7.754], [0.892, 7.412, 6.436], [7.179, 6.339, 8.442], [8.492, 4.485, 11.639], [1.971, 3.502, 9.276], [10.07, 4.145, 11.738], [2.012, 0.276, 8.672], [4.918, 3.121, 5.439], [0.368, 5.357, 11.042], [10.025, 1.533, 5.595], [1.59, 0.684, 10.182], [6.514, 7.516, 12.577], [6.232, 4.931, 10.245], [3.613, 2.255, 5.95], [2.164, 7.009, 10.126], [3.704, 8.916, 15.578], [2.246, 9.149, 23.048], [9.252, 7.478, 24.178], [0.512, 5.041, 22.57], [1.746, 6.751, 18.608], [9.256, 2.167, 21.994], [7.616, 9.996, 14.137], [9.261, 4.051, 23.076], [4.005, 4.202, 19.076], [5.587, 7.67, 20.434], [7.502, 6.232, 24.306], [2.512, 0.835, 15.762], [7.591, 0.653, 21.835], [5.75, 1.085, 23.752], [9.079, 9.122, 19.255], [7.404, 8.459, 20.944], [5.729, 9.468, 19.293], [0.514, 3.115, 21.561], [3.666, 8.613, 20.397], [3.993, -0.25, 23.585], [7.494, -0.251, 23.597], [5.749, 7.486, 24.172], [0.438, 5.681, 20.595], [3.981, 3.227, 21.314], [0.868, 9.244, 15.268], [2.238, 1.189, 20.015], [4.004, 8.672, 24.888], [7.521, 3.145, 21.582], [9.252, 1.081, 23.768], [8.909, 1.9, 17.822], [2.226, 2.063, 17.6], [4.222, 0.382, 19.637], [4.012, 5.044, 22.568], [3.099, -0.172, 17.926], [2.251, 1.085, 23.75], [0.563, 8.341, 20.73], [2.241, 6.579, 22.372], [7.463, 5.198, 18.524], [4.039, 0.664, 21.754], [7.69, 0.349, 17.97], [9.376, 2.424, 15.764], [2.23, 2.129, 21.941], [5.762, 4.058, 23.065], [9.21, 6.551, 18.615], [0.491, -0.253, 23.595], [5.743, 6.578, 22.366], [4.002, 6.23, 24.309], [5.054, 0.655, 16.379], [0.498, 8.667, 24.897], [9.183, 1.359, 19.887], [7.445, -0.106, 19.928], [7.492, 8.67, 24.897], [9.579, 7.736, 15.972], [2.261, 4.055, 23.067], [0.502, 6.227, 24.315], [9.093, 3.888, 18.306], [7.517, 5.042, 22.568], [3.181, 5.575, 14.856], [0.919, 1.088, 12.578], [7.719, 5.714, 20.613], [5.751, 9.15, 23.036], [0.123, 9.65, 11.656], [0.336, 1.181, 17.661], [0.431, 5.267, 18.486], [9.155, 7.359, 20.48], [5.786, 2.183, 21.98], [2.248, 7.481, 24.177], [6.283, 6.968, 18.766], [6.752, 8.833, 15.455], [0.442, 0.606, 21.781], [9.255, 6.574, 22.37], [9.246, 9.145, 23.051], [2.23, 7.209, 20.415], [5.924, 1.369, 20.101], [0.917, 5.391, 16.449], [7.321, 5.959, 16.625], [9.474, 10.046, 13.252], [6.676, 9.115, 12.715], [7.543, 6.657, 13.557], [9.603, 5.765, 14.558], [0.66, 6.863, 13.722], [3.588, 4.959, 17.301], [5.71, 5.167, 14.562], [1.743, 3.713, 18.752], [1.899, 9.135, 12.428], [9.214, 10.041, 15.788], [8.146, 3.018, 15.564], [10.107, 8.954, 15.653], [7.883, 4.038, 14.779], [3.998, 2.234, 18.517], [0.51, -0.198, 19.626], [2.656, 7.769, 13.871], [0.483, 0.983, 14.73], [5.919, 4.112, 18.967], [7.643, 8.275, 17.238], [3.942, 5.81, 20.526]]}, "run_times": ["melt and quench of 2 cells with the learned potential PET-MAD, 64 runs (167 atoms): 2,367 to 5,486 s each on 4 vCPUs (AMD EPYC, Intel Xeon).", "r²SCAN relaxation, 128 runs (167 atoms): 151 to 1,305 s each on 16 vCPUs (AMD EPYC, Intel Xeon).", "HSE06 single point, 4 runs (167 atoms): 779 to 1,494 s each on 16 vCPUs (AMD EPYC, Intel Xeon)."]}